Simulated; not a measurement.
{"formula": "KLi2BO3", "space_group": "Pnma", "property": "Seebeck coefficient against doping and temperature", "of": {"carriers": "electrons"}, "method": {"name": "Boltzmann equation at a constant relaxation time, on r²SCAN's bands with spin–orbit coupling", "program": "The DFT code and BoltzTraP2 26.3.1", "known_error": "In our only tests with gaps over 1 eV in r²SCAN, on three oxides and TiCoSb, whose gaps reach 2.2 eV, it fell short of all 14 measured coefficients, typically by a third."}, "notes": ["BoltzTraP2 interpolated the bands from 86 k-points that symmetry leaves distinct, and misses further points near the edges by about 1 meV.", "Each mass is that of one parabolic band with as many electrons and the same conductivity or Seebeck coefficient.", "The values without an axis are for grains of all orientations side by side.", "While one sign of carrier conducts, the coefficient depends on how the relaxation time changes with energy, and not on its length. The second set of values has scattering in proportion to the density of states, which in doped crystals missed measurements by more, nearly always falling short, and sometimes had the wrong sign.", "The highest power factor is sought among the dopings of 10¹⁷ to 10²¹ per cm³ that give the coefficient the carriers' own sign, and leave the Fermi level within 0.5 eV of the gap.", "Doping only moves the Fermi level in the static crystal's bands, which is crude at 10²¹ per cm³. Phonon drag and polarons are left out, and whether the crystal can be so doped or so heated isn't calculated.", "The remaining notes are on the crystal's structure and ground state.", "The gap in r²SCAN is typically 20 to 30% too narrow, by our tests."], "caution": "Some of these results are doubtful; see the notes after them.", "structure": {"cell": {"a": 7.924, "b": 6.382, "c": 6.433}, "sites": [["K", "4c", 0.0061, 0.25, 0.1042], ["Li", "8d", 0.1402, 0.0398, 0.5344], ["B", "4c", 0.3454, 0.25, 0.8292], ["O", "4c", 0.4621, 0.25, 0.9924], ["O", "8d", 0.2111, 0.5597, 0.2571]], "relaxed_in": "r²SCAN", "starting_structure": "a measured one from the Crystallography Open Database"}, "values": {"net_doping_per_cm3": [1e+18, 1e+19, 1e+20, 1e+21], "seebeck_coefficient_microvolt_per_K": {"300 K": [-423, -231, -78, null], "600 K": [-513, -317, -138, null], "900 K": [-567, -369, -183, null]}, "seebeck_coefficient_with_scattering_by_density_of_states_microvolt_per_K": {"300 K": [-374, -187, -53, null], "600 K": [-465, -271, -101, null], "900 K": [-518, -321, -140, null]}, "seebeck_coefficient_by_axis_microvolt_per_K": {"a": {"300 K": [-423, -231, -79, null], "600 K": [-513, -317, -138, null], "900 K": [-567, -370, -183, null]}, "b": {"300 K": [-423, -231, -78, null], "600 K": [-513, -317, -138, null], "900 K": [-566, -369, -182, null]}, "c": {"300 K": [-423, -231, -78, null], "600 K": [-513, -317, -138, null], "900 K": [-567, -369, -183, null]}}, "conductivity_over_relaxation_time_1e18_per_ohm_m_s": {"300 K": [0.048, 0.48, 4.7, null], "600 K": [0.047, 0.47, 4.6, null], "900 K": [0.046, 0.46, 4.5, null]}, "conductivity_over_relaxation_time_by_axis_1e18_per_ohm_m_s": {"a": {"300 K": [0.054, 0.54, 5.3, null], "600 K": [0.053, 0.53, 5.2, null], "900 K": [0.052, 0.52, 5.1, null]}, "b": {"300 K": [0.047, 0.47, 4.6, null], "600 K": [0.046, 0.46, 4.5, null], "900 K": [0.045, 0.45, 4.4, null]}, "c": {"300 K": [0.044, 0.43, 4.2, null], "600 K": [0.043, 0.42, 4.2, null], "900 K": [0.042, 0.42, 4.1, null]}}, "fermi_level_above_the_conduction_band_bottom_eV": {"300 K": [-0.06, 0.0, 0.13, null], "600 K": [-0.18, -0.05, 0.11, null], "900 K": [-0.32, -0.13, 0.08, null]}, "conductivity_mass_in_electron_masses": {"300 K": [0.58, 0.59, 0.6, null], "600 K": [0.6, 0.6, 0.61, null], "900 K": [0.61, 0.61, 0.62, null]}, "seebeck_mass_in_electron_masses": {"300 K": [0.58, 0.58, 0.59, null], "600 K": [0.58, 0.58, 0.59, null], "900 K": [0.59, 0.59, 0.59, null]}, "highest_power_factor_over_relaxation_time_1e10_W_per_m_K2_s": {"300 K": 3.2, "600 K": 8.9, "900 K": 16}, "doping_at_that_power_factor_per_cm3": {"300 K": 4e+19, "600 K": 1e+20, "900 K": 2e+20}, "seebeck_coefficient_at_that_power_factor_microvolt_per_K": {"300 K": -130, "600 K": -136, "900 K": -132}, "gap_of_these_bands_eV": 4.91}, "ground_state": {"method": "r²SCAN", "program": "dft", "energy_above_hull_meV_per_atom": 0, "magnetic_order": "none"}, "notes_on_the_results": {"notes": ["The bands have a gap of 4.91 eV, against a gap of 4.91 eV without spin–orbit coupling.", "Within 0.3 eV of their bottom, the conduction bands have minima at Γ (one valley).", "A null Seebeck coefficient at one doping is where the Fermi level would lie over 0.5 eV beyond the gap, which wasn't calculated."]}, "run_times": {"this_property": ["r²SCAN+SOC single point with band energies, 3 runs (28 atoms, 36 k-points): from 21 s (bands at 27 k-points) to 45 s (bands at 61 k-points) on 16 vCPUs (AMD EPYC), summing to 89 s.", "BoltzTraP2, band interpolation and Boltzmann transport (28 atoms, 17 bands, 86 irreducible k-points): 5 s on 4 vCPUs (Intel Xeon).", "BoltzTraP2, band interpolation and search for valleys (28 atoms, 17 bands, 86 irreducible k-points): 2 s on 4 vCPUs (Intel Xeon).", "Together these used 24 vCPU-minutes."]}}